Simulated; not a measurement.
{"series": "Ions by the loss of NH2 from GeFₙ(NH2), in the gas", "what_changes": "the number of F ligands, n", "about": "These values are gathered from the members' own records, and the series may have further members that aren't given here. A pair of members is compared in the methods that have both. The methods disagree on it if two put it in opposite orders, each by more than any stated margin, and it's otherwise too close to tell if one is within that margin. Signs are counted likewise. A percentage is null where the mean size is within the margin. Agreement between methods doesn't show that they're right.", "quantities": [{"quantity": "the threshold at 0 K of dissociative attachment, with the electron on what is lost, in eV", "methods_and_checks": ["A threshold is the least energy that an electron has to bring for the parts at rest, with no barrier or resonance calculated, and a negative one means that the step gives out energy. Single points in PySCF, in a triple-zeta basis with diffuse functions (quadruple zeta for CCSD(T)), on ωB97X-D3(BJ) structures, with a shared spin–orbit shift and, unless the value is vertical, zero-point energy. A member may never have been made. Each ion has the lowest form that any start reached. Other isomers weren't searched for, and may lie lower. Thresholds of attachment aren't checked against measurements."], "members": [{"member": "e⁻ + Ge(NH2) → Ge + NH2⁻", "note": "One determinant may give only part of the spin–orbit lowering of the free Ge, so thresholds that produce it may be too high.", "ωB97M-V": 2.96, "PBE0-D3(BJ)": 3.06, "r²SCAN-D4": 3.08, "B2GP-PLYP-D3(BJ)": 3.0, "CCSD(T)": 2.89}, {"member": "e⁻ + GeF(NH2) → GeF + NH2⁻", "ωB97M-V": 3.19, "PBE0-D3(BJ)": 3.25, "r²SCAN-D4": 3.24, "B2GP-PLYP-D3(BJ)": 3.23, "CCSD(T)": 3.18}, {"member": "e⁻ + GeF2(NH2) → GeF2 + NH2⁻", "ωB97M-V": 0.61, "PBE0-D3(BJ)": 0.87, "r²SCAN-D4": 0.91, "B2GP-PLYP-D3(BJ)": 0.71, "CCSD(T)": 0.63}, {"member": "e⁻ + GeF3(NH2) → GeF3 + NH2⁻", "ωB97M-V": 3.15, "PBE0-D3(BJ)": 3.19, "r²SCAN-D4": 3.07, "B2GP-PLYP-D3(BJ)": 3.22, "CCSD(T)": 3.27}], "agreement": {"margin": 0.05, "all methods": {"on_each_member's_sign": {"agree": 4, "disagree": 0}, "on_each_pair's_order": {"agree": 4, "disagree": 1, "too_close_to_tell": 1}}, "PBE0-D3(BJ) against ωB97M-V": {"on_each_member's_sign": {"agree": 4, "disagree": 0}, "on_each_pair's_order": {"agree": 5, "disagree": 0, "too_close_to_tell": 1}, "mean_difference": 0.115, "mean_absolute_difference_as_percent_of_the_mean_size": 4.6, "mean_absolute_difference_in_changes_between_members_as_percent_of_their_mean_size": 8.8}, "r²SCAN-D4 against ωB97M-V": {"on_each_member's_sign": {"agree": 4, "disagree": 0}, "on_each_pair's_order": {"agree": 4, "disagree": 0, "too_close_to_tell": 2}, "mean_difference": 0.0975, "mean_absolute_difference_as_percent_of_the_mean_size": 5.5, "mean_absolute_difference_in_changes_between_members_as_percent_of_their_mean_size": 15.3}, "B2GP-PLYP-D3(BJ) against ωB97M-V": {"on_each_member's_sign": {"agree": 4, "disagree": 0}, "on_each_pair's_order": {"agree": 5, "disagree": 0, "too_close_to_tell": 1}, "mean_difference": 0.0625, "mean_absolute_difference_as_percent_of_the_mean_size": 2.5, "mean_absolute_difference_in_changes_between_members_as_percent_of_their_mean_size": 2.6}, "CCSD(T) against ωB97M-V": {"on_each_member's_sign": {"agree": 4, "disagree": 0}, "on_each_pair's_order": {"agree": 5, "disagree": 0, "too_close_to_tell": 1}, "mean_difference": 0.015, "mean_absolute_difference_as_percent_of_the_mean_size": 2.2, "mean_absolute_difference_in_changes_between_members_as_percent_of_their_mean_size": 7.6}}}, {"quantity": "the threshold at 0 K of dissociative ionisation, in eV", "methods_and_checks": ["A threshold is the least energy that an electron has to bring for the parts at rest, with no barrier or resonance calculated, and a negative one means that the step gives out energy. Single points in PySCF, in a triple-zeta basis with diffuse functions (quadruple zeta for CCSD(T)), on ωB97X-D3(BJ) structures, with a shared spin–orbit shift and, unless the value is vertical, zero-point energy. A member may never have been made. Each ion has the lowest form that any start reached. Other isomers weren't searched for, and may lie lower. The check that follows covers only the members that are marked as within it. On 16 measured thresholds of dissociative ionisation (of halomethanes, three hydrides and three carbonyls), ωB97M-V is off by a mean of 0.25 eV (2.1%), which passes the limit of 3% that was set beforehand, as do its trends."], "members": [{"member": "e⁻ + Ge(NH2) → Ge⁺ + NH2 + 2 e⁻", "ωB97M-V": 11.28, "PBE0-D3(BJ)": 11.43, "r²SCAN-D4": 11.56, "B2GP-PLYP-D3(BJ)": 11.36, "CCSD(T)": 11.41}, {"member": "e⁻ + GeF(NH2) → GeF⁺ + NH2 + 2 e⁻", "ωB97M-V": 11.29, "PBE0-D3(BJ)": 11.36, "r²SCAN-D4": 11.4, "B2GP-PLYP-D3(BJ)": 11.35, "CCSD(T)": 11.4}, {"member": "e⁻ + GeF2(NH2) → GeF2⁺ + NH2 + 2 e⁻", "ωB97M-V": 12.82, "PBE0-D3(BJ)": 12.84, "r²SCAN-D4": 12.81, "B2GP-PLYP-D3(BJ)": 12.86, "CCSD(T)": 12.94}, {"member": "e⁻ + GeF3(NH2) → GeF3⁺ + NH2 + 2 e⁻", "ωB97M-V": 13.94, "PBE0-D3(BJ)": 13.88, "r²SCAN-D4": 13.8, "B2GP-PLYP-D3(BJ)": 13.95, "CCSD(T)": 14.02}], "agreement": {"margin": 0.05, "all methods": {"on_each_member's_sign": {"agree": 4, "disagree": 0}, "on_each_pair's_order": {"agree": 5, "disagree": 0, "too_close_to_tell": 1}}, "PBE0-D3(BJ) against ωB97M-V": {"on_each_member's_sign": {"agree": 4, "disagree": 0}, "on_each_pair's_order": {"agree": 5, "disagree": 0, "too_close_to_tell": 1}, "mean_difference": 0.045, "mean_absolute_difference_as_percent_of_the_mean_size": 0.6, "mean_absolute_difference_in_changes_between_members_as_percent_of_their_mean_size": 7.2}, "r²SCAN-D4 against ωB97M-V": {"on_each_member's_sign": {"agree": 4, "disagree": 0}, "on_each_pair's_order": {"agree": 5, "disagree": 0, "too_close_to_tell": 1}, "mean_difference": 0.06, "mean_absolute_difference_as_percent_of_the_mean_size": 1.1, "mean_absolute_difference_in_changes_between_members_as_percent_of_their_mean_size": 14.5}, "B2GP-PLYP-D3(BJ) against ωB97M-V": {"on_each_member's_sign": {"agree": 4, "disagree": 0}, "on_each_pair's_order": {"agree": 5, "disagree": 0, "too_close_to_tell": 1}, "mean_difference": 0.0475, "mean_absolute_difference_as_percent_of_the_mean_size": 0.4, "mean_absolute_difference_in_changes_between_members_as_percent_of_their_mean_size": 2.4}, "CCSD(T) against ωB97M-V": {"on_each_member's_sign": {"agree": 4, "disagree": 0}, "on_each_pair's_order": {"agree": 5, "disagree": 0, "too_close_to_tell": 1}, "mean_difference": 0.11, "mean_absolute_difference_as_percent_of_the_mean_size": 0.9, "mean_absolute_difference_in_changes_between_members_as_percent_of_their_mean_size": 1.7}}}, {"quantity": "the threshold at 0 K of dissociative attachment, with the electron on what remains, in eV", "methods_and_checks": ["A threshold is the least energy that an electron has to bring for the parts at rest, with no barrier or resonance calculated, and a negative one means that the step gives out energy. Single points in PySCF, in a triple-zeta basis with diffuse functions (quadruple zeta for CCSD(T)), on ωB97X-D3(BJ) structures, with a shared spin–orbit shift and, unless the value is vertical, zero-point energy. A member may never have been made. Each ion has the lowest form that any start reached. Other isomers weren't searched for, and may lie lower. Thresholds of attachment aren't checked against measurements."], "members": [{"member": "e⁻ + Ge(NH2) → Ge⁻ + NH2", "ωB97M-V": 2.47, "PBE0-D3(BJ)": 2.29, "r²SCAN-D4": 2.17, "B2GP-PLYP-D3(BJ)": 2.48, "CCSD(T)": 2.34}, {"member": "e⁻ + GeF(NH2) → GeF⁻ + NH2", "ωB97M-V": 2.96, "PBE0-D3(BJ)": 2.75, "r²SCAN-D4": 2.65, "B2GP-PLYP-D3(BJ)": 2.95, "CCSD(T)": 2.93}, {"member": "e⁻ + GeF2(NH2) → GeF2⁻ + NH2", "ωB97M-V": 0.57, "PBE0-D3(BJ)": 0.59, "r²SCAN-D4": 0.58, "B2GP-PLYP-D3(BJ)": 0.64, "CCSD(T)": 0.64}, {"member": "e⁻ + GeF3(NH2) → GeF3⁻ + NH2", "ωB97M-V": 0.01, "PBE0-D3(BJ)": 0.07, "r²SCAN-D4": -0.01, "B2GP-PLYP-D3(BJ)": 0.13, "CCSD(T)": 0.22}], "agreement": {"margin": 0.05, "all methods": {"on_each_member's_sign": {"agree": 3, "disagree": 0, "too_close_to_tell": 1}, "on_each_pair's_order": {"agree": 6, "disagree": 0}}, "PBE0-D3(BJ) against ωB97M-V": {"on_each_member's_sign": {"agree": 3, "disagree": 0, "too_close_to_tell": 1}, "on_each_pair's_order": {"agree": 6, "disagree": 0}, "mean_difference": -0.0775, "mean_absolute_difference_as_percent_of_the_mean_size": 7.8, "mean_absolute_difference_in_changes_between_members_as_percent_of_their_mean_size": 9.4}, "r²SCAN-D4 against ωB97M-V": {"on_each_member's_sign": {"agree": 3, "disagree": 0, "too_close_to_tell": 1}, "on_each_pair's_order": {"agree": 6, "disagree": 0}, "mean_difference": -0.155, "mean_absolute_difference_as_percent_of_the_mean_size": 10.6, "mean_absolute_difference_in_changes_between_members_as_percent_of_their_mean_size": 11.5}, "B2GP-PLYP-D3(BJ) against ωB97M-V": {"on_each_member's_sign": {"agree": 3, "disagree": 0, "too_close_to_tell": 1}, "on_each_pair's_order": {"agree": 6, "disagree": 0}, "mean_difference": 0.0475, "mean_absolute_difference_as_percent_of_the_mean_size": 3.5, "mean_absolute_difference_in_changes_between_members_as_percent_of_their_mean_size": 4.2}, "CCSD(T) against ωB97M-V": {"on_each_member's_sign": {"agree": 3, "disagree": 0, "too_close_to_tell": 1}, "on_each_pair's_order": {"agree": 6, "disagree": 0}, "mean_difference": 0.03, "mean_absolute_difference_as_percent_of_the_mean_size": 7.3, "mean_absolute_difference_in_changes_between_members_as_percent_of_their_mean_size": 10.4}}}]}